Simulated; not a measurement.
{"formula": "Zr3Ti3NiSb2", "space_group": "P-62m", "property": "Bader charges", "method": {"name": "r²SCAN, with Bader's analysis of the density", "program": "our DFT code", "known_error": "In our tests on over 100 crystals, our DFT code's and VASP's mean charges of an element differed by 0.01 e in the median, and by about 0.3 e at most, in perchlorates, where our DFT code's match a calculation with all the electrons."}, "notes": ["A Bader charge is not an oxidation state: in a salt it's usually smaller, and in an alloy it also counts how the atoms share the space.", "Our own script averages the atoms' charges, and gives any maximum of the density on a bond between two like atoms of a non-metal or metalloid to those atoms.", "Electrons between the atoms, as in an electride, count as an atom's unless the density has a maximum there.", "The values leave out spin–orbit coupling."], "caution": "The crystal's structure or ground state is in some doubt; see the notes after the results.", "values": {"mean_charges_e": {"Zr": 1.11, "Ti": 0.94, "Ni": -2.35, "Sb": -1.89}, "mean_basin_volumes_Å3": {"Zr": 17.3, "Ti": 13.4, "Ni": 22.4, "Sb": 30.5}}, "structure": {"cell": {"a": 7.388, "c": 3.713}, "sites": [["Zr", "3f", 0.3906, 0, 0], ["Ti", "3g", 0.771, 0, 0.5], ["Ni", "1a", 0, 0, 0], ["Sb", "2d", "1/3", "2/3", 0.5]], "relaxed_in": "r²SCAN", "starting_structure": "a calculated one from the Open Quantum Materials Database"}, "ground_state": {"method": "r²SCAN", "program": "our DFT code", "energy_above_hull_meV_per_atom": 0, "magnetic_order": "antiferromagnetic"}, "notes_on_the_results": {"notes": ["The remaining notes are on the crystal's structure and ground state.", "Only some starts reach its moments, and DFT often gives such a metal moments that the real one lacks, so this one's may not be real.", "In its magnetic order, a distortion shifts atoms by up to 0.01 Å, which is averaged out in the structure that is given."]}, "run_times": {"this_property": ["Our DFT code, r²SCAN single point with Bader charges (18 atoms, 512 k-points, spin-polarised): 2.4 min on 16 vCPUs (AMD EPYC)."]}}